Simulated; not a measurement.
{"formula": "Eu2CuS3", "space_group": "Pnma", "property": "electric field gradients and quadrupole couplings", "method": {"name": "r²SCAN", "program": "dft", "known_error": "In our tests on 74 crystals, none a known magnet or with a U, 83 quadrupole couplings lay typically 10% from the measured ones, but small ones can be far off, and in four salts with nearly degenerate d orbitals Fe's Mössbauer splittings were mostly 1.6 to 3 times too large."}, "notes": ["The gradients are for atoms at rest. Vzz is the tensor's principal value of largest size. A coupling is the size of eQVzz/h, for the isotope's tabulated quadrupole moment Q (Stone, IAEA, INDC(NDS)-0833, 2021). A site's number counts its element's sites in the structure's order.", "Spin–orbit coupling is left out, which can move the gradients at and beside Eu. In our tests it moved some heavy elements' by next to nothing, and Bi's in Bi₂Se₃ by over half.", "We haven't compared a gradient at Eu with measurement, so the known error doesn't cover it.", "The gradients are those of the magnetic state, whose order, uneven filling of the orbitals or slight distortion can give a site a gradient or an asymmetry that the structure's symmetry forbids. Where it makes a site's atoms differ, the largest is given. An NQR line leaves out the hyperfine field of that order, which would split it.", "The remaining notes are on the crystal's structure and ground state.", "r²SCAN can make the volume of a compound of divalent Eu 5% too small.", "r²SCAN can choose the wrong magnetic order in a metal."], "caution": "The crystal's structure or ground state is in some doubt; see the notes after the results.", "values": {"sites": {"Eu1": {"Vzz_1e21_V_per_m2": -5.36, "asymmetry": 0.38, "isotope": "151Eu", "quadrupole_coupling_size_MHz": 117, "highest_NQR_line_MHz": 34.2}, "Eu2": {"Vzz_1e21_V_per_m2": -4.75, "asymmetry": 0.57, "isotope": "151Eu", "quadrupole_coupling_size_MHz": 104, "highest_NQR_line_MHz": 29.5}, "Cu": {"Vzz_1e21_V_per_m2": 1.37, "asymmetry": 0.26, "Vzz_axis": "along c", "isotope": "63Cu", "quadrupole_coupling_size_MHz": 7.3, "highest_NQR_line_MHz": 3.69}, "S1": {"Vzz_1e21_V_per_m2": 3.6, "asymmetry": 0.23, "isotope": "33S", "quadrupole_coupling_size_MHz": 6.03, "highest_NQR_line_MHz": 3.04}, "S2": {"Vzz_1e21_V_per_m2": 5.78, "asymmetry": 0.75, "isotope": "33S", "quadrupole_coupling_size_MHz": 9.69, "highest_NQR_line_MHz": 5.28}, "S3": {"Vzz_1e21_V_per_m2": 3.68, "asymmetry": 0.19, "isotope": "33S", "quadrupole_coupling_size_MHz": 6.18, "highest_NQR_line_MHz": 3.11}}}, "structure": {"cell": {"a": 11.066, "b": 3.982, "c": 11.505}, "sites": [["Eu", "4c", -0.0083, 0.25, 0.1831], ["Eu", "4c", 0.3188, 0.25, 0.9914], ["Cu", "4c", 0.2451, 0.25, 0.7128], ["S", "4c", 0.0529, 0.25, 0.6337], ["S", "4c", 0.2227, 0.25, 0.3088], ["S", "4c", 0.3779, 0.25, 0.5569]], "relaxed_in": "r²SCAN", "starting_structure": "a calculated one from the Materials Project"}, "ground_state": {"method": "r²SCAN", "program": "dft", "energy_above_hull_meV_per_atom": 0, "magnetic_order": "ferromagnetic"}, "notes_on_the_results": {"notes": ["By Löwdin's projections, Cu's d orbitals hold 9.72 electrons, and dxy + dx²−y² − (dxz + dyz)/2 − dz² is +0.01, with z along the axis of Vzz. These counts move charge from anions to cations, so they compare only between sites with like neighbours, and to about 0.03 electron. A positive imbalance makes Vzz more positive, but uneven p orbitals, which aren't counted, often outweigh it.", "At Eu1, Eu2, S1, S2 and S3, a coarser mesh of k-points may change the gradient by up to a quarter, or by 0.04 × 10²¹ V/m² where it is small.", "The remaining notes are on the crystal's structure and ground state.", "The crystal's relaxation moved far from the starting structure.", "r²SCAN puts europium's filled 4f states too high, which often closes a gap, and then makes its magnetic order unreliable. In that functional the crystal's electrons nearly fill whole bands, so the real one may well be a semiconductor."]}, "run_times": {"this_property": ["r²SCAN single point with electric field gradients, 2 runs (24 atoms, spin-polarised): 5.2 min (216 k-points) and 6.4 min (352 k-points) on 16 vCPUs (AMD EPYC).", "r²SCAN single point (24 atoms, 216 k-points, spin-polarised): 9.9 min on 16 vCPUs (AMD EPYC).", "Together these used 5.7 vCPU-hours."]}}